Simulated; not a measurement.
{"property": "how strain changes a hop's barrier", "host": "θ-Al2O3", "formula": "Al2O3", "defect": "an interstitial N", "symbol": "N_i", "method": "Plane-wave PAW DFT, in a supercell of 190 sites with one k-point away from Γ, Gaussian smearing of 0.01 eV and no symmetry, at 0 K and without vibrations, dispersion or spin–orbit coupling. The starts are the lowest form and the highest saddle of the lowest path for long-range travel that a search with elastic bands had found in r²SCAN, without strain and with an older build. r²SCAN relaxed the atoms to 0.005 eV/Å without strain, and to 0.01 at each strain of the series. The saddle, to twice those forces, came from a minimum-mode search that tested its curvature and order once but not its ends, and was mostly followed by relaxations across that mode and our own Newton steps along it. HSE06 and PBEsol each moved the atoms again, without strain. Each method has its own lattice and elastic constants, and its cutoff's middle is 570 eV in r²SCAN, 510 eV in HSE06 and 510 eV in PBEsol. Each relaxed cell was searched for lower electronic states. A strained one starts from the unstrained structure and magnetic order, so another form may come lower under strain. Dipoles come from the stress less the perfect supercell's, averaged over the defect's own symmetry. Charged formation energies have Kumagai and Oba's correction, with r²SCAN's static permittivity and its slope in the strain. Their dipoles take the band edge's own slope, in place of the program's estimated offset. A barrier is a plain difference of energies.", "known_error": "This kind missed its check against measurements. The main methods missed five measured migration volumes, all small, by 93% of their mean size on average. Only one was in a host with a gap, germanium, where r²SCAN has the right sign but over twice the size. No saddle's anisotropy was checked. A migration volume can depend on the supercell's size, mostly in oxides and Ge. In r²SCAN a larger supercell changed 13 of 77 migration volumes by over 10% and 0.5 Å³, with a median of 19% among those. Ten of them were among the 32 in oxides, and two among the five in Ge.", "definitions": "Strain and stress are positive in tension. The conventional cell's a lies along x and its b in the plane of x and y, and tensors are listed as xx, yy, zz, yz, xz and xy. The elastic dipole is minus the formation energy's slope in the strain, with the atoms' chemical potentials fixed. The relaxation volume is that energy's slope in the pressure, where 1 Å³ is 6.24 meV/GPa. It's the crystal's change of volume at a fixed number of sites. An atom's listed neighbours are only its nearest, and may leave out bonds that are over about a tenth longer. A charged defect's values depend on where its electrons go, and have the Fermi level tied to the valence band's top unless they name the conduction band. Where a strain splits either edge, dipoles and slopes take its mean. The barrier is the saddle's energy over the lowest form's, which needn't lie beside it, and leaves out the defect's formation. The migration dipole is the saddle's less the mean over the lowest form's orientations, and a positive migration volume means that pressure raises the barrier. Under biaxial strain the crystal is a film on the named plane with a free face, and under uniaxial stress a bar along the named direction with free sides, both by linear elasticity.", "notes": ["This charge needn't be the stable one at a given Fermi level.", "Without strain, one such path runs only along one line, or any equivalent one, and the search found none as low that spreads further."], "host_crystal": {"space_group": "C2/m", "a_b_c_Å": {"r²SCAN": [11.809, 2.91, 5.621], "HSE06": [11.802, 2.908, 5.615], "PBEsol": [11.814, 2.919, 5.635]}, "β_in_r²SCAN_degrees": 104.1, "volume_per_atom_Å3": {"r²SCAN": 9.37, "HSE06": 9.35, "PBEsol": 9.42}, "bulk_modulus_GPa": {"r²SCAN": 203, "HSE06": 203, "PBEsol": 190}, "elastic_constants_in_r²SCAN_GPa": {"C11": 298, "C12": 123, "C13": 147, "C15": -30, "C22": 428, "C23": 71, "C25": 16, "C33": 444, "C35": 17, "C44": 83, "C46": 23, "C55": 113, "C66": 133}, "band_gap_eV": {"r²SCAN": 5.57, "HSE06": 6.6, "PBEsol": 4.55}, "gap_under_pressure_meV_per_GPa": {"r²SCAN": 44.9, "HSE06": 45.4, "PBEsol": 44.9}}, "lowest_form": {"charge": -1, "net_spin_μB": 0, "structure_in_r²SCAN": {"point_group_within_0.1_Å": "m", "in_words": "One N has 1 O at 1.45 Å and 3 Al at 1.85 to 1.93 Å, and lies on a site of O, which in the perfect crystal has 3 neighbours at a mean 1.83 Å. One O lies between the sites, with 1 N at 1.45 Å and 2 Al at 1.86 Å.", "nearest_atoms_Å": ["O 0.73 0.00 -0.03", "N -0.73 0.00 0.03", "Al -1.19 0.01 -1.77", "Al 1.90 1.36 0.44", "Al 1.90 -1.37 0.45", "Al -1.10 1.49 1.19", "Al -1.11 -1.49 1.19"]}, "Bader_charges_and_volumes_in_r²SCAN": "N -1.43 e and 12.2 Å³; O -1.12 e and 9.4 Å³; the perfect host's Al +2.59 e and 3.3 Å³; the perfect host's O -1.73 e and 13.4 Å³", "elastic_dipole_eV": {"r²SCAN": [8.1, 10.2, 18.0, 0.0, -6.6, 0.0], "HSE06": [7.8, 9.9, 17.7, 0.0, -6.6, 0.0], "PBEsol": [8.2, 10.0, 16.3, 0.0, -5.8, 0.0]}, "relaxation_volume_Å3": {"r²SCAN": 8.8, "HSE06": 8.5, "PBEsol": 8.8}, "relaxation_volume_with_the_Fermi_level_at_the_conduction_band_Å3": {"r²SCAN": 1.6, "HSE06": 1.2, "PBEsol": 1.6}}, "saddle": {"charge": -1, "net_spin_μB": 0, "structure_in_r²SCAN": {"point_group_within_0.1_Å": "-1", "in_words": "One N lies between the sites, with 2 O at 1.88 Å and 2 Al at 1.89 Å. The host's other largest moves are O by 0.38 Å and O by 0.38 Å.", "nearest_atoms_Å": ["N 0.00 0.00 0.00", "O 1.54 -0.78 -0.76", "O -1.54 0.78 0.76", "Al 1.42 -0.67 1.06", "Al -1.42 0.67 -1.06"]}, "Bader_charges_and_volumes_in_r²SCAN": "N -1.27 e and 12.1 Å³", "elastic_dipole_eV": {"r²SCAN": [4.4, 8.5, 19.6, -1.5, -11.1, 1.9], "HSE06": [4.0, 8.1, 19.3, -1.5, -10.9, 1.7], "PBEsol": [4.2, 8.1, 18.1, -1.6, -9.9, 1.6]}, "relaxation_volume_Å3": {"r²SCAN": 7.4, "HSE06": 7.0, "PBEsol": 7.0}, "relaxation_volume_with_the_Fermi_level_at_the_conduction_band_Å3": {"r²SCAN": 0.2, "HSE06": -0.2, "PBEsol": -0.2}}, "hop": {"largest_moves_between_its_ends": "N by (-0.1, 1.4, 0.5) Å", "barrier_eV": {"r²SCAN": 0.92, "HSE06": 1.15, "PBEsol": 0.91}, "migration_dipole_eV": {"r²SCAN": [-3.7, -1.7, 1.6, -1.5, -4.5, 1.9], "HSE06": [-3.8, -1.7, 1.6, -1.5, -4.3, 1.7], "PBEsol": [-4.0, -1.9, 1.8, -1.6, -4.1, 1.6]}, "migration_volume_Å3": {"r²SCAN": -1.4, "HSE06": -1.5, "PBEsol": -1.8}, "slopes_of_the_barrier": {"meV_per_%_of_biaxial_strain": {"(0 0 1)": {"r²SCAN": 72, "HSE06": 72, "PBEsol": 80}}, "meV_per_%_of_strain_under_uniaxial_stress": {"[1 0 0]": {"r²SCAN": 54, "HSE06": 53, "PBEsol": 57}}}, "classical_rates_with_an_assumed_prefactor_of_1e13_per_s": {"at_400_°C": {"log10_of_hops_per_s": {"r²SCAN": 6.1, "HSE06": 4.4, "PBEsol": 6.2}, "factor_at_1_GPa_of_pressure": {"r²SCAN": 1.2, "HSE06": 1.2, "PBEsol": 1.2}, "range_of_the_methods_in_decades": 1.8}}}, "agreement_of_the_methods": "Each of the defect's volumes and slopes has 3 methods. Of the 6 that aren't close to zero, they agree on every sign, and their range is a median 9% of the largest size.", "series_in_r²SCAN": {"hydrostatic_pressure": {"volume_change_%": [-1.5, 0.0, 1.5], "pressure_GPa": [3.14, 0.0, -2.97], "lowest_form": {"mean_distance_from_N_to_its_1_nearest_O_Å": [1.447, 1.452, 1.457]}, "saddle": {"mean_distance_from_N_to_its_2_nearest_O_Å": [1.875, 1.883, 1.891]}, "barrier_eV": [0.888, 0.916, 0.943]}, "biaxial_strain_on_(0 0 1)": {"strain_%": [-2.0, -1.0, 0.0, 1.0, 2.0], "stress_GPa": [-8.51, -4.3, 0.0, 4.27, 8.45], "volume_change_per_unit_strain": 1.5, "lowest_form": {"mean_distance_from_N_to_its_1_nearest_O_Å": [1.441, 1.447, 1.452, 1.458, 1.464]}, "saddle": {"mean_distance_from_N_to_its_2_nearest_O_Å": [1.861, 1.872, 1.883, 1.893, 1.904]}, "barrier_eV": [0.779, 0.846, 0.916, 0.989, 1.062]}, "uniaxial_stress_along_[1 0 0]": {"strain_%": [-1.0, 0.0, 1.0], "stress_GPa": [-2.09, 0.0, 2.14], "volume_change_per_unit_strain": 0.45, "lowest_form": {"mean_distance_from_N_to_its_1_nearest_O_Å": [1.451, 1.452, 1.453]}, "saddle": {"mean_distance_from_N_to_its_2_nearest_O_Å": [1.88, 1.883, 1.886]}, "barrier_eV": [0.862, 0.916, 0.969]}}, "run_times": ["r²SCAN relaxation and search for lower states of the perfect supercell, in the DFT code (190 atoms): 121 s on 8 vCPUs (AMD EPYC).", "r²SCAN relaxation and search for lower states, in the DFT code (191 atoms): 121 s on 8 vCPUs (AMD EPYC).", "r²SCAN relaxations and searches for lower states under strain of the perfect supercell, in the DFT code, 3 runs (190 atoms): 175 to 450 s each on 8 vCPUs (AMD EPYC).", "r²SCAN relaxations and searches for lower states under strain, in the DFT code (191 atoms): 1,176 s on 8 vCPUs (AMD EPYC 9755).", "r²SCAN saddle search and search for lower states, in the DFT code (191 atoms): 843 s on 8 vCPUs (AMD EPYC).", "r²SCAN saddle searches and searches for lower states under strain, in the DFT code (191 atoms): 1,915 s on 8 vCPUs (AMD EPYC 9755).", "HSE06 relaxation and search for lower states of the perfect supercell, in the DFT code (190 atoms): 25 s on one H200.", "HSE06 relaxation and search for lower states, in the DFT code (191 atoms): 24 s on one H100.", "HSE06 saddle search and search for lower states, in the DFT code (191 atoms): 110 s on one H100.", "PBEsol relaxation and search for lower states of the perfect supercell, in the DFT code (190 atoms): 55 s on 8 vCPUs (AMD EPYC).", "PBEsol relaxation and search for lower states, in the DFT code (191 atoms): 87 s on 8 vCPUs (AMD EPYC 9755).", "PBEsol saddle search and search for lower states, in the DFT code (191 atoms): 99 s on 8 vCPUs (AMD EPYC 9755)."]}